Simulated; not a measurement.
{"formula": "MgAg6Zn3", "space_group": "P2_1/m", "property": "relaxed structure and formation energy", "method": {"name": "r²SCAN", "program": "dft", "known_error": "On alloys and other crystals with few anions or none in our tests, it missed measured formation enthalpies by 0.05 eV per atom and volumes by 1.5% on average. Its competing phases and elements may have used any of our builds. Put on one zero, their energies agreed within 0.13 meV per atom in nine of ten, but about one magnetic run in fifty ended in another state."}, "notes": ["DFT took every step of the relaxation. No distortion of lower symmetry was looked for, except any that an order of spins or orbitals brings, so the crystal may be unstable against one.", "The hull is built from a list of measured and predicted phases of these elements, in the same method. Most of those were relaxed by a learned potential and then loosely by DFT, which in a few left the potential's cell as it was.", "In our tests the cohesive energies of 22 transition metals missed by 0.4 eV per atom on average, and a compound carries its elements' errors in proportion.", "The states at the Fermi level are averaged over about 0.1 eV.", "A label such as Ag1 counts that element's sites, in the structure's order.", "The formation energy is relative to hcp Mg, fcc Ag and hcp Zn.", "Our list of phases has no other structure of this formula, so none was compared."], "values": {"formation_energy_eV_per_atom": -0.063, "energy_above_hull_meV_per_atom": 18, "cohesive_energy_eV_per_atom": 2.4, "band_gap_eV": 0.0, "states_at_fermi_level_per_eV_per_atom": 0.28, "unenhanced_sommerfeld_coefficient_mJ_per_K2_per_mol_of_atoms": 0.65, "density_g_per_cm3": 8.81, "volume_Å3_per_atom": 16.35, "magnetic_order": "none", "dimensions_of_bonding": 3, "is_polar": false, "nearest_neighbours_Å": {"Ag–Zn": 2.67, "Ag–Ag": 2.82, "Mg–Ag": 2.84}, "neighbours": {"Mg": "10 Ag at 2.84 to 2.97 Å and 2 Mg at 3.17 Å", "Ag1 and Ag4": "4 Zn at 2.69 to 2.77 Å, 6 Ag at 2.83 to 3.21 Å and 3 Mg at 2.87 to 2.93 Å", "Ag2": "5 Zn (2 at 2.67, 2 at 2.71 and 1 at 2.73 Å), 7 Ag at 2.84 to 3.21 Å and 1 Mg at 2.86 Å", "Ag3": "7 Zn at 2.68 to 2.80 Å and 6 Ag at 2.87 to 3.19 Å", "Ag5": "8 Ag at 2.82 to 2.89 Å, 2 Mg at 2.97 Å and 2 Zn at 3.08 Å", "Ag6": "4 Zn (1 at 2.67, 1 at 2.73 and 2 at 2.76 Å), 7 Ag at 2.82 to 3.10 Å and 1 Mg at 2.84 Å", "Zn1": "10 Ag at 2.71 to 3.08 Å and 2 Zn at 3.08 Å", "Zn2 and Zn3": "8 Ag at 2.67 to 2.76 Å and 2 Zn at 3.07 to 3.08 Å"}, "shortest_distances_of_other_pairs_Å": {"Mg–Zn": 3.41}, "lowest_mixture_of_other_formulas": [{"formula": "Ag6Zn7", "space_group": "R-3m", "share_of_atoms": 0.487, "formation_energy_eV_per_atom": -0.052, "structure_is_from": "Alexandria"}, {"formula": "MgAg3", "space_group": "Cmcm", "share_of_atoms": 0.4, "formation_energy_eV_per_atom": -0.13, "structure_is_by_analogy": true}, {"formula": "Ag2Zn", "space_group": "P-62m", "share_of_atoms": 0.113, "formation_energy_eV_per_atom": -0.038, "structure_is_from": "Alexandria"}], "energy_above_that_mixture_meV_per_atom": 18}, "structure": {"cell": {"a": 8.121, "b": 4.376, "c": 9.372, "beta": 100.87}, "sites": [["Mg", "2e", 0.0566, 0.25, 0.3964], ["Ag", "2e", 0.1688, 0.25, 0.7129], ["Ag", "2e", 0.3729, 0.25, 0.3037], ["Ag", "2e", 0.5405, 0.25, 0.8987], ["Ag", "2e", 0.734, 0.25, 0.4803], ["Ag", "2e", 0.8459, 0.25, 0.7857], ["Ag", "2e", 0.9423, 0.25, 0.0905], ["Zn", "2e", 0.2502, 0.25, 1.014], ["Zn", "2e", 0.4523, 0.25, 0.5996], ["Zn", "2e", 0.6535, 0.25, 0.1869]], "relaxed_in": "r²SCAN", "before_relaxation": {"source": "a calculated one from the Alexandria database", "space_group": "P2_1/m", "cell": {"a": 7.941, "b": 4.552, "c": 9.778, "beta": 106.48}, "sites": [["Mg", "2e", 0.0594, 0.25, 0.3909], ["Ag", "2e", 0.1735, 0.25, 0.6982], ["Ag", "2e", 0.3697, 0.25, 0.2873], ["Ag", "2e", 0.5486, 0.25, 0.8942], ["Ag", "2e", 0.7412, 0.25, 0.4743], ["Ag", "2e", 0.8538, 0.25, 0.7795], ["Ag", "2e", 0.9471, 0.25, 0.0849], ["Zn", "2e", 0.2481, 0.25, 0.9946], ["Zn", "2e", 0.4611, 0.25, 0.5881], ["Zn", "2e", 0.6588, 0.25, 0.1821]]}}, "notes_on_the_results": {"notes": ["No lower state came from starting with parallel spins."]}, "run_times": {"relaxation_and_ground_state": ["The learned potential PET-MAD, first guess at the structure, which DFT may not use (20 atoms): 17 s on 4 vCPUs (AMD EPYC).", "r²SCAN single point, 2 runs (20 atoms, spin-polarised): 35 s (32 k-points) and 39 s (36 k-points) on 4 vCPUs (AMD EPYC).", "r²SCAN single point, 8 runs (20 atoms): from 9 s (100 k-points, light settings) to 25 s (280 k-points) on 16 vCPUs (AMD EPYC), summing to 2.1 min.", "r²SCAN relaxation, 5 runs (20 atoms): from 12 s (48 k-points, 5 steps) to 68 s (280 k-points, 8 steps) on 16 vCPUs (AMD EPYC), summing to 3.4 min.", "r²SCAN single point with band energies (20 atoms, 144 k-points, bands at 200 k-points): 31 s on 16 vCPUs (AMD EPYC).", "Together these used 1.7 vCPU-hours."]}}